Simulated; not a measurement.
{"formula": "MnH2P4O12", "space_group": "P2_1/c", "property": "relaxed structure and formation energy", "method": {"name": "r²SCAN+U (U = 1.7 eV on Mn)", "program": "dft", "known_error": "On oxides and halides with a U in our tests, it missed measured formation enthalpies by 0.03 eV per atom and volumes by 1% on average. Its competing phases and elements may have used any of our builds. Put on one zero, their energies agreed within 0.13 meV per atom in nine of ten, but about one magnetic run in fifty ended in another state."}, "notes": ["A learned potential took the relaxation's first steps, and DFT finished it. No distortion of lower symmetry was looked for, except any that an order of spins or orbitals brings, so the crystal may be unstable against one.", "The hull is built from a list of measured and predicted phases of these elements, in the same method. Most of those were relaxed by a learned potential and then loosely by DFT, which in a few left the potential's cell as it was.", "The energies of the metals with a U, and of O₂, F₂ and Cl₂, each have a shift that is fitted to measured formation enthalpies.", "A label such as P1 counts that element's sites, in the structure's order.", "The formation energy is relative to Mn's fitted energy, H₂ molecules, black P (measured enthalpies usually start from red P or else from white P, which lies higher) and O₂'s fitted energy.", "Our list of phases has no other structure of this formula, so none was compared.", "In our tests on oxides of divalent Mn or Ni, the gap in r²SCAN with a U was mostly too narrow, by up to 1.8 eV.", "r²SCAN+U can choose the wrong magnetic order, or give one to a crystal that really has none."], "structure": {"cell": {"a": 5.475, "b": 9.264, "c": 8.826, "beta": 92.34}, "sites": [["Mn", "2a", 0, 0, 0], ["H", "4e", 0.1693, 0.0418, 0.3314], ["P", "4e", 0.2832, 0.7178, 0.7941], ["P", "4e", 0.3762, 0.2216, 0.4467], ["O", "4e", 0.1321, 0.6827, 0.3809], ["O", "4e", 0.1582, 0.1233, 0.4079], ["O", "4e", 0.1728, 0.5863, 0.7204], ["O", "4e", 0.3195, 0.1239, 0.9594], ["O", "4e", 0.4223, 0.6875, 0.1724], ["O", "4e", 0.5067, 0.6557, 0.9008]], "relaxed_in": "r²SCAN+U (U = 1.7 eV on Mn)", "before_relaxation": {"source": "a guess, made by putting other elements into another crystal's structure, and relaxing or resizing it with learned potentials", "space_group": "P2_1/c", "cell": {"a": 5.612, "b": 9.413, "c": 8.816, "beta": 92.23}, "sites": [["Mn", "2a", 0, 0, 0], ["H", "4e", 0.185, 0.0407, 0.3332], ["P", "4e", 0.2844, 0.7192, 0.799], ["P", "4e", 0.3766, 0.2249, 0.4438], ["O", "4e", 0.1418, 0.677, 0.3811], ["O", "4e", 0.1689, 0.1256, 0.4044], ["O", "4e", 0.1742, 0.5894, 0.728], ["O", "4e", 0.3078, 0.1257, 0.9612], ["O", "4e", 0.429, 0.6957, 0.1757], ["O", "4e", 0.4997, 0.6595, 0.908]]}}, "values": {"formation_energy_eV_per_atom": -2.194, "energy_above_hull_meV_per_atom": 0, "band_gap_eV": 4.71, "gap_is_direct": false, "least_direct_gap_eV": 4.77, "density_g_per_cm3": 2.77, "volume_Å3_per_atom": 11.77, "magnetic_order": "antiferromagnetic", "kind_of_order_is_decided_in_this_method": true, "net_moment_μB_per_formula_unit": 0.0, "dimensions_of_bonding": 3, "is_polar": false, "nearest_neighbours_Å": {"H–O": 1.02, "P–O": 1.47, "Mn–O": 2.13}, "neighbours": {"Mn": "6 O (4 at 2.13 and 2 at 2.27 Å) [MnO₆ octahedron]", "H": "1 O at 1.02 Å, facing 1 O at 1.54 Å (O–H···O 176°)", "P1 and P2": "4 O at 1.47 to 1.62 Å", "O1, O3 and O4": "1 P at 1.47 to 1.50 Å and 1 Mn at 2.13 to 2.27 Å (P–O–Mn 136 to 164°)", "O2": "1 H at 1.02 Å and 1 P at 1.53 Å", "O5 and O6": "2 P at 1.59 to 1.62 Å (129 to 134° apart)"}, "lowest_mixture_of_other_formulas": [{"formula": "HPO3", "space_group": "Pbcm", "share_of_atoms": 0.526, "formation_energy_eV_per_atom": -1.969, "structure_is_from": "our own calculations"}, {"formula": "MnP2O6", "space_group": "C2/c", "share_of_atoms": 0.474, "formation_energy_eV_per_atom": -2.427}], "energy_above_that_mixture_meV_per_atom": -8}, "notes_on_the_results": {"notes": ["The lowest orders that were compared lie within 1 meV per magnetic atom of each other, so in this method the crystal would order only below about 10 K, if at all, unless other pairs of spins couple more strongly.", "Through its 6 O, Mn shares corners with 6 P. Through its 4 O, P1 shares corners with 2 Mn and 2 P (P–O–P 129 to 134°). Through its 4 O, P2 shares corners with 1 Mn and 2 P (P–O–P 129 to 134°).", "The relaxed crystal is itself among the listed phases, one built by analogy with a form of CaH₂P₄O₁₂.", "Occupations of the d shells' natural orbitals, out of 1 for each spin, with U = 1.7 eV on Mn: Mn, majority 1.00 × 3, 0.99 × 2 and minority 0.08, 0.06, 0.02 × 3.", "The band gap is indirect, from the zone-boundary point k = (0.5, 0, −0.5) to Γ. The least direct gap lies at Γ. Here k is in the reciprocal axes of the conventional cell."]}, "run_times": {"relaxation_and_ground_state": ["The learned potential PET-OMat, first guess at the structure, which DFT may not use (38 atoms): 9 s on 4 vCPUs (AMD EPYC).", "r²SCAN+U single point, 11 runs (spin-polarised): from 11 s (38 atoms, 24 k-points, light settings) to 50 s (38 atoms, 90 k-points) on 16 vCPUs (Intel Xeon), summing to 4.2 min.", "r²SCAN+U relaxation (38 atoms, 24 k-points, spin-polarised, 9 steps): 56 s on 16 vCPUs (Intel Xeon).", "r²SCAN+U single point with band energies, 2 runs (38 atoms, 90 k-points, spin-polarised): 80 s (bands at 95 k-points) and 1.7 min (bands at 37 k-points) on 16 vCPUs (Intel Xeon).", "Together these used 2.2 vCPU-hours."]}}